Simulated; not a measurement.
{"formula": "C20H26N4O6S2", "space_group": "P-1", "property": "spin–orbit splittings at the band edges", "method": {"name": "r²SCAN with spin–orbit coupling", "program": "dft", "known_error": "In our tests on 11 semiconductors with no atom heavier than tellurium, r²SCAN's split-off energies were typically 5% under the measured ones (in Carrier and Wei, arXiv:cond-mat/0403409), while its gaps are usually too narrow, and its spin splittings have had only one test against measurement (Sakano et al., arXiv:1205.3005)."}, "notes": ["The bands, and so the gap, were made self-consistent with spin–orbit coupling, with no atom moved.", "The crystal has an inversion, which with time reversal keeps every level twofold, so no band's spins are split.", "Coordinates of k are in the reciprocal axes of the conventional cell.", "The remaining notes are on the crystal's structure and ground state.", "In a crystal of molecules, the gap in r²SCAN+rVV10 was typically 35 to 45% narrower than by G₀W₀ in our tests."], "structure": {"cell": {"a": 7.679, "b": 8.343, "c": 8.891, "alpha": 77.29, "beta": 85.46, "gamma": 84.13}, "sites": [["C", "2i", 0.0373, 0.2569, 0.434], ["C", "2i", 0.0289, 0.5656, 0.0293], ["C", "2i", 0.2015, 0.9436, 0.8856], ["C", "2i", 0.2753, 0.0683, 0.1044], ["C", "2i", 0.2786, 0.0682, 0.9467], ["C", "2i", 0.3028, 0.6292, 0.5764], ["C", "2i", 0.3609, 0.181, 0.1574], ["C", "2i", 0.369, 0.1891, 0.8408], ["C", "2i", 0.4514, 0.2975, 0.0518], ["C", "2i", 0.4548, 0.3029, 0.8951], ["H", "2i", 0.0179, 0.2297, 0.3224], ["H", "2i", 0.0249, 0.556, 0.154], ["H", "2i", 0.0678, 0.3846, 0.421], ["H", "2i", 0.1382, 0.1709, 0.4938], ["H", "2i", 0.1485, 0.7946, 0.1058], ["H", "2i", 0.205, 0.9787, 0.1872], ["H", "2i", 0.2595, 0.5058, 0.5907], ["H", "2i", 0.2927, 0.6681, 0.6864], ["H", "2i", 0.3112, 0.1022, 0.6774], ["H", "2i", 0.3599, 0.1769, 0.28], ["H", "2i", 0.4352, 0.6357, 0.5231], ["H", "2i", 0.5235, 0.3828, 0.0928], ["H", "2i", 0.5299, 0.3886, 0.8119], ["O", "2i", 0.1467, 0.6996, 0.311], ["O", "2i", 0.1966, 0.954, 0.7436], ["O", "2i", 0.3796, 0.1949, 0.6885], ["N", "2i", 0.0838, 0.6908, 0.9304], ["N", "2i", 0.1392, 0.8122, 0.988], ["S", "2i", 0.1623, 0.7738, 0.4502]], "relaxed_in": "r²SCAN+rVV10", "starting_structure": "a measured one from the Crystallography Open Database"}, "values": {"r²SCAN_gap_without_the_coupling_eV": 2.28, "r²SCAN_gap_with_the_coupling_eV": 2.28, "valence_top_at": "zone-boundary point k = (0, 0.5, 0.5)", "conduction_bottom_at": "zone-boundary point k = (0, 0.5, 0)", "valence_spin_splitting_meV": 0, "valence_spin_splitting_coefficient_α_eV_Å": 0, "conduction_spin_splitting_meV": 0, "conduction_spin_splitting_coefficient_α_eV_Å": 0}, "ground_state": {"method": "r²SCAN+rVV10", "program": "dft", "energy_above_hull_meV_per_atom": 238, "magnetic_order": "none"}, "notes_on_the_results": {"notes": ["Without the coupling, neither edge is a threefold level that lies clear of the other bands, so no split-off energy is given.", "The remaining notes are on the crystal's structure and ground state.", "Its volume ends 7% smaller than in the measured structure from which it began. The calculation leaves out thermal and zero-point expansion."]}, "run_times": {"this_property": ["r²SCAN single point, 2 runs (58 atoms): 10 s (3×3×3 k-mesh) and 20 s (80 k-points) on 16 vCPUs (AMD EPYC).", "r²SCAN single point with band energies, 3 runs (58 atoms, 3×3×3 k-mesh): from 11 s (bands at 15 k-points) to 24 s (bands at 108 k-points) on 16 vCPUs (AMD EPYC), summing to 54 s.", "r²SCAN+SOC single point with band energies (58 atoms, 3×3×3 k-mesh, with a search for the band edges over many further k-points): 27 s on 16 vCPUs (AMD EPYC).", "Together these used 30 vCPU-minutes."]}}